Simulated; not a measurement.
{"formula": "MgCoGe2O6", "space_group": "P-1", "property": "dielectric response", "method": {"name": "r²SCAN+U (U = 2.3 eV on Co) finite displacements for the vibrations and the Born charges, by forces and Berry phases, and HSE06 perturbation theory for the electronic permittivity, at 0 K, in its magnetic order", "program": "dft", "known_error": "In our tests of this method on magnetic insulators in which HSE06 gave a value, most of them with a U, the electronic permittivity was typically 5% from the measured one (12 crystals, whose mean errors reached 10%), and the static one typically 7% (15, many measured at room temperature, whose mean errors reached 21%)."}, "notes": ["Perturbation theory here doesn't take r²SCAN with spin, so the electronic permittivity is HSE06's, on the same structure.", "The indices and the reflectance, at normal incidence, hold well below the gap and above the vibrations, and the polarisability is by Clausius and Mossotti's relation. A single permittivity is a mean over directions, and the single index and the reflectance follow from the mean electronic permittivity. The principal indices are listed lowest first, and the birefringence is their spread.", "Tensors have x along a and y in the plane of a and b, and a Born tensor is that of the atom at its site's listed position, with a row for each direction of the field. An element's sites are numbered in the structure's order.", "The listed frequencies are harmonic, at Γ and transverse, with each degenerate set given once. Stability away from Γ wasn't calculated.", "The remaining notes are on the crystal's structure and ground state.", "In our tests on oxides, the gap in r²SCAN with a U missed measured ones by 0.5 eV on average, and was about as often too wide as too narrow.", "r²SCAN+U can choose the wrong magnetic order, or give one to a crystal that really has none.", "With a U, an order of the d orbitals can distort a crystal far more than it really does."], "structure": {"cell": {"a": 5.169, "b": 6.581, "c": 6.586, "alpha": 85.66, "beta": 82.48, "gamma": 82.18}, "sites": [["Mg", "2i", 0.2503, 0.2321, 0.2694], ["Co", "2i", 0.2491, 0.5905, 0.9065], ["Ge", "2i", 0.2097, 0.104, 0.7937], ["Ge", "2i", 0.2913, 0.7076, 0.3957], ["O", "2i", 0.099, 0.9316, 0.2907], ["O", "2i", 0.117, 0.6417, 0.625], ["O", "2i", 0.1346, 0.2903, 0.9747], ["O", "2i", 0.3652, 0.5251, 0.2115], ["O", "2i", 0.3852, 0.8744, 0.859], ["O", "2i", 0.3999, 0.2084, 0.5694]], "relaxed_in": "r²SCAN+U (U = 2.3 eV on Co)", "starting_structure": "a calculated one from the Materials Project"}, "values": {"static_permittivity": 8.33, "electronic_permittivity": 3.38, "ionic_permittivity": 4.95, "refractive_index": 1.84, "principal_refractive_indices": [1.818, 1.836, 1.858], "birefringence": 0.04, "reflectance_below_the_gap": 0.087, "electronic_polarisability_Å3_per_formula_unit": 11.6, "static_permittivity_tensor": [[7.9, 0.23, 0.46], [0.23, 8.65, 0.27], [0.46, 0.27, 8.45]], "electronic_permittivity_tensor": [[3.37, -0.05, -0.05], [-0.05, 3.37, 0.01], [-0.05, 0.01, 3.39]], "born_charges_e": [{"site": "Mg", "mean": 2.24, "tensor": [[2.3, 0, 0], [0.03, 2.22, 0.06], [0.05, 0.06, 2.2]]}, {"site": "Co", "mean": 2.3, "tensor": [[2.05, -0.1, -0.04], [-0.06, 2.43, -0.16], [0, -0.16, 2.41]]}, {"site": "Ge1", "mean": 3.3, "tensor": [[3.46, 0.13, -0.3], [-0.33, 3.32, -0.09], [0.14, 0.18, 3.13]]}, {"site": "Ge2", "mean": 3.29, "tensor": [[3.46, -0.3, 0.15], [0.11, 3.12, 0.18], [-0.34, -0.08, 3.3]]}, {"site": "O1", "mean": -1.91, "tensor": [[-2.4, 0.31, -0.51], [0.21, -1.86, 0.2], [-0.48, 0.23, -1.49]]}, {"site": "O2", "mean": -1.78, "tensor": [[-1.6, 0.13, 0.09], [0.03, -1.37, 0.09], [0.24, 0.11, -2.37]]}, {"site": "O3", "mean": -1.87, "tensor": [[-1.64, 0.02, 0.16], [0.05, -2.1, -0.25], [0.15, -0.38, -1.88]]}, {"site": "O4", "mean": -1.87, "tensor": [[-1.61, 0.19, 0], [0.17, -1.94, -0.4], [0.02, -0.29, -2.06]]}, {"site": "O5", "mean": -1.78, "tensor": [[-1.62, 0.11, 0.1], [0.25, -2.36, 0.18], [-0.03, 0.16, -1.36]]}, {"site": "O6", "mean": -1.91, "tensor": [[-2.39, -0.48, 0.34], [-0.46, -1.46, 0.19], [0.25, 0.18, -1.88]]}], "infrared_active_frequencies_cm-1": [162, 173, 179, 211, 240, 257, 260, 279, 288, 299, 305, 323, 354, 364, 381, 395, 412, 462, 466, 543, 595, 688, 712, 741, 776, 832, 840], "permittivity_that_each_adds": [0.04, 0.09, 0.06, 0.27, 0.33, 0.82, 0.02, 0.02, 0.18, 0.0, 0.08, 0.01, 0.36, 0.12, 0.79, 0.53, 0.02, 0.24, 0.02, 0.23, 0.05, 0.17, 0.1, 0.26, 0.01, 0.06, 0.07], "other_optical_frequencies_cm-1": [115, 119, 153, 159, 170, 195, 204, 210, 249, 263, 284, 297, 300, 320, 328, 364, 390, 404, 407, 452, 463, 474, 569, 585, 687, 707, 770, 783, 823, 837], "highest_polar_longitudinal_frequency_cm-1": 890}, "ground_state": {"method": "r²SCAN+U", "program": "dft", "energy_above_hull_meV_per_atom": 8, "magnetic_order": "antiferromagnetic"}, "notes_on_the_results": {"notes": ["Of the 4.95 that the ions add to the mean permittivity, 0.82 comes from the vibration at 257 cm⁻¹ (kinetic energy 56% O, 20% Ge and 17% Co), 0.79 from that at 381 cm⁻¹ (81% O) and 0.53 from that at 395 cm⁻¹ (82% O). The lowest vibration that adds 0.1 or more is at 211 cm⁻¹ (71% O and 16% Ge), and adds 0.27. The polar vibrations' mean frequency, weighted by what each adds and taken over inverse squares, is 316 cm⁻¹.", "The lowest optical vibration's kinetic energy is 64% Ge, 20% O and 11% Co, and the highest one's 85% O and 15% Ge.", "The structure's symmetry forbids piezoelectricity.", "A comparison in PBEsol, with a U of 3.32 eV on Co, on the crystal relaxed again, gave no result. One of its runs stopped before its end. That relaxation, and any run in PBEsol with phonons or Berry phases, count in this record's times, but not in its values.", "The remaining notes are on the crystal's structure and ground state.", "The crystal's structure is within 0.1 Å of space group C2/c.", "The crystal's relaxation began in space group C2/c with 20 atoms in the primitive cell, and didn't keep that symmetry."]}, "run_times": {"this_property": ["r²SCAN+U finite-difference Γ-point phonons with their ground state (40 atoms, 40 k-points, spin-polarised): 50 min on 16 vCPUs (Intel Xeon).", "r²SCAN+U single point with Berry-phase polarisation, 61 runs (40 atoms, 72 k-points, spin-polarised): 44 s to 4.2 min each on 16 vCPUs, summing to 2.6 h.", "HSE06 single point (40 atoms, 12 k-points, spin-polarised): 13 min on 16 vCPUs (Intel Xeon).", "HSE06 DFPT permittivity and Born charges with their ground state (40 atoms, 12 k-points, spin-polarised): 56 min on 32 vCPUs (Intel Xeon).", "PBEsol+U single point, 2 runs (40 atoms, 24 k-points, spin-polarised): 14 to 16 s each on 16 vCPUs (AMD EPYC).", "PBEsol+U search for the lowest filling of the orbitals (40 atoms, 6 k-points, spin-polarised, light settings): 3.8 min on 4 vCPUs (AMD EPYC).", "PBEsol+U relaxation, 2 runs (40 atoms, spin-polarised): 34 s (24 k-points, 7 steps) and 49 s (96 k-points, 2 steps) on 16 vCPUs (AMD EPYC).", "PBEsol+U single point with band energies, 2 runs (40 atoms, 96 k-points, spin-polarised): 42 s (bands at 25 k-points) and 65 s (bands at 69 k-points) on 16 vCPUs (AMD EPYC).", "PBEsol+U DFPT Γ-point phonons, permittivity and Born charges with their ground state, unfinished (40 atoms, 40 k-points, spin-polarised): 10 h on 16 vCPUs (Intel Xeon).", "Together these used 249 vCPU-hours."]}}